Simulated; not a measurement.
{"formula": "La5In3O", "space_group": "I4/mcm", "property": "electric field gradients and quadrupole couplings", "method": {"name": "r²SCAN", "program": "dft", "known_error": "In our tests on 74 crystals, 83 quadrupole couplings of various elements lay typically 10% from the measured ones, and within 25% four times in five, though small ones can be far off."}, "notes": ["The gradients are for atoms at rest. Vzz is the tensor's principal value of largest size. A coupling is the size of eQVzz/h, for the isotope's tabulated quadrupole moment Q (Stone, IAEA, INDC(NDS)-0833, 2021). A site's number counts its element's sites in the structure's order.", "Spin–orbit coupling is left out, which can move the gradients at and beside In. In our tests it moved some heavy elements' by next to nothing, and Bi's in Bi₂Se₃ by over half."], "caution": "Some of these results are doubtful; see the notes after them.", "structure": {"cell": {"a": 8.604, "c": 15.01}, "sites": [["La", "4c", 0, 0, 0], ["La", "16l", 0.1581, 0.6581, 0.1557], ["In", "4a", 0, 0, 0.25], ["In", "8h", 0.3761, 0.8761, 0], ["O", "4b", 0, 0.5, 0.25]], "relaxed_in": "r²SCAN", "starting_structure": "a guess, made by putting other elements into another crystal's structure, and relaxing or resizing it with learned potentials"}, "values": {"sites": {"La1": {"Vzz_1e21_V_per_m2": 6.02, "asymmetry": 0.0, "isotope": "139La", "quadrupole_coupling_size_MHz": 30.0, "highest_NQR_line_MHz": 6.42}, "La2": {"Vzz_1e21_V_per_m2": 14.4, "asymmetry": 1.0, "isotope": "139La", "quadrupole_coupling_size_MHz": 71.7, "highest_NQR_line_MHz": 13.7}, "In1": {"Vzz_1e21_V_per_m2": 2.32, "asymmetry": 0.0, "Vzz_axis": "along c (towards a neighbouring La)", "isotope": "115In", "quadrupole_coupling_size_MHz": 43.3, "highest_NQR_line_MHz": 7.21}, "In2": {"Vzz_1e21_V_per_m2": 9.72, "asymmetry": 0.14, "Vzz_axis": "at right angles to c (towards a neighbouring In)", "isotope": "115In", "quadrupole_coupling_size_MHz": 181, "highest_NQR_line_MHz": 30.2}, "O": {"Vzz_1e21_V_per_m2": -0.28, "asymmetry": 0.0, "isotope": "17O", "quadrupole_coupling_size_MHz": 0.176, "highest_NQR_line_MHz": 0.053}}}, "ground_state": {"method": "r²SCAN", "program": "dft", "energy_above_hull_meV_per_atom": 12, "magnetic_order": "none"}, "notes_on_the_results": {"notes": ["By Löwdin's projections, In1's p orbital along the axis of Vzz holds 0.90 electrons, and the two across it 0.89 each on average; In2's p orbital along the axis of Vzz holds 0.72 electrons, and the two across it 0.89 each on average. These counts move charge from anions to cations, so they compare only between sites with like neighbours, and to about 0.03 electron. In our tests an imbalance of under 0.2 electron followed the gradient poorly.", "At La1, La2 and O, a coarser mesh of k-points may change the gradient by up to a quarter, or by 0.04 × 10²¹ V/m² where it is small.", "Where the asymmetry is near 1, Vzz's sign and axis say little."]}, "run_times": {"this_property": ["r²SCAN single point with electric field gradients, 2 runs (18 atoms): 11 s (200 k-points) and 23 s (432 k-points) on 16 vCPUs (AMD EPYC).", "r²SCAN single point (18 atoms, 200 k-points): 19 s on 16 vCPUs (AMD EPYC).", "Together these used 14 vCPU-minutes."]}}